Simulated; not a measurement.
{"step": "Ti(CH3CH(CH2)CH3)CpCl2* → Ti(CH3C(CH2)CH3)CpCl2* + H*", "abbreviations": {"CH3CH(CH2)CH3": "isobutyl, C4H9", "Cp": "cyclopentadienyl, C5H5"}, "face": "γ-TiAl(110)", "about": "Part of a network of reactions for the thermal atomic layer deposition of TiAl on itself. The slab was cut from the crystal at rev-vdW-DF2's lattice (a = 2.808, c = 4.064 Å), and is 8.4 Å thick, with its lowest 57% of atoms held and Al outermost. Its indices are those of the usual four-atom cell, whose a is √2 times that one. In rev-vdW-DF2 it had the lowest surface energy, by only 1 to 3%, of 8 endings of 5 low-index faces that aren't polar, each in its smallest cell, at chemical potentials midway between those of the film's equilibria with its two neighbouring solids. In rev-vdW-DF2's tests of this slab with Cl, CO and an adatom, a finer k-mesh than the energies' moved an energy of adsorption by up to 0.02 eV (1.3%), a wider cell (where the site was the same) by 0.02 eV (1.4%), and more held layers by 0.09 eV (6.0%), where the percentages are of those energies' mean size. The film is taken to be this form of the crystal, though it may grow in another, or be amorphous. The clean slab has no moment in rev-vdW-DF2, but r²SCAN+rVV10 has a magnetic state that is 5 meV an atom lower, which isn't used.", "method": "Plane-wave PAW DFT in our DFT code. rev-vdW-DF2 made the structures and vibrations, from starts that learned potentials proposed, and r²SCAN+rVV10, optB88-vdW and RPBE are single points on those structures. optB88-vdW is close kin to rev-vdW-DF2, so their agreement shows little, and RPBE has no dispersion, so it binds large fragments too weakly. A star marks what is adsorbed. Each fragment is alone in its cell on a clean face, where a film that grows is crowded and rough. Energies are electronic, with no zero-point energy unless they say so. The slab is Al64Ti48, with its lowest 64 atoms held, in a cell of 1.83 nm² by 27.5 Å, with a dipole correction. Its k-mesh is 2×2 shifted for structures and 2×2 shifted for energies, which are extrapolated from a Gaussian smearing of 0.2 eV. Each energy had a search for lower electronic states. rev-vdW-DF2's also tested for a magnet, and the other methods have spin only where it found one. Wavenumbers are with the slab held still, so by the reduced mass the stretch of a bond to one of its atoms is too low, by up to about half where that atom is much the lighter. Reactants and products are each at their lowest found, and apart, from runs that aren't among those timed here. Atoms count as bonded within 1.22 times the sum of their covalent radii plus 0.1 Å, and hollows of different stacking aren't told apart.", "search": "The learned potential PET-MAD began 18 scans and 40 guesses with the bonds half made, and refined the lowest, which it also tried at 24 other places. Another learned potential climbed from 32 copies of the lowest tops. A second search began from a low pose of Ti(CH3CH(CH2)CH3)CpCl2* that DFT had relaxed, and DFT also tried pulling that apart. DFT tried 6 of the lowest paths, and a lower one may exist. Moves between sites and conformers are taken to be faster than the step. One calculator jumped between all these structures, which is the likely cause of any warning on its trajectory's energy.", "known_errors": ["Against 15 barriers of small molecules on Ru, Rh, Ir and NiAl, derived from measurements (three are those of functionals that match molecular beams, one of them RPBE), the mean absolute error was 0.41 eV (46% of the mean size) in rev-vdW-DF2, 0.50 (55%) in r²SCAN+rVV10, 0.35 (39%) in optB88-vdW and 0.16 (18%) in RPBE. On average rev-vdW-DF2 put the 7 from the gas 0.56 eV (77%) too low, the 5 splittings on the surface 0.29 eV (31%) too low and the 3 recombinations 0.28 eV (22%) too high. In rev-vdW-DF2, 29 differences between them of over 0.2 eV (0.87 on average) were 58% off, and 86% had the right sign. So rev-vdW-DF2 missed our pass mark (0.2 eV and 25%, with differences under 50% off and 85% right in sign). RPBE met it. Trends between faces are barely tested. No measured case had a halogen, a precursor or a large ligand, or was on Mo or a silicide.", "In all 26 whole reactions that were checked against tabulated enthalpies (of metal halides, carbonyls and RuO₄), all four methods put the way from the gaseous precursor to the film too far uphill, by a mean 1.6 to 1.9 eV a molecule (47% to 57% of the mean size). Their spread doesn't show this error, and how it's shared among the steps is unknown.", "A random 162 steps were searched again on PET-MAD alone, about three times as hard and from another seed. In rev-vdW-DF2 its top was over 0.1 eV lower (about 14% of a typical barrier) in 24, and that much higher in 11. Only 10 of the lower ones were converged saddles that lead to the products, and those were at most 0.5 eV lower.", "As a test of the program alone, VASP made r²SCAN+rVV10 single points on the same structures for 1099 steps of smaller fragments without spin. Its barriers differed from our DFT code's by a mean 0.004 eV (0.6% of their mean size), and by at most 0.03."], "outcome": "The top is a saddle that was converged on DFT's forces, with a negative curvature along its mode. DFT relaxations from its two sides gave the structures before and after it. Those could stop at 0.05 eV/Å, so either may be a shelf and no true minimum.", "top_above_the_reactants_eV": {"rev-vdW-DF2": 0.67, "r²SCAN+rVV10": 0.7, "optB88-vdW": 0.68, "RPBE": 0.68, "range": "0.03 eV, 4% of their mean size (0.03 eV without RPBE)"}, "reaction_energy_eV": {"rev-vdW-DF2": 0.25, "r²SCAN+rVV10": 0.18, "optB88-vdW": 0.19, "RPBE": -0.1, "range": "0.35 eV, 194% of their mean size (0.07 eV without RPBE)", "signs": "differ, but only by RPBE's"}, "rates": {"about": "By transition-state theory, at kT/h over the highest in free energy of the top and the two sides, with no tunnelling, diffusion or count of equivalent paths. Where two fragments meet, a constant is per site, and is to be multiplied by both coverages. The adsorbate's atoms vibrate harmonically on a rigid slab, with imaginary modes and those under 50 cm⁻¹ raised to that, which understates the entropy of what is loosely bound.", "°C": [200, 300, 400], "forward": {"rev-vdW-DF2_zero_point_change_to_the_top_eV": -0.13, "rev-vdW-DF2_prefactor_over_the_top_at_300_°C_per_s": "6.4e+12", "log10_rate_constant_per_s": {"rev-vdW-DF2": [7.0, 8.0, 8.8], "r²SCAN+rVV10": [6.7, 7.8, 8.6], "optB88-vdW": [6.9, 7.9, 8.7], "RPBE": [6.8, 7.9, 8.7], "range": [0.3, 0.2, 0.2], "range_without_RPBE": [0.3, 0.2, 0.2]}}, "backward": {"rev-vdW-DF2_zero_point_change_to_the_top_eV": -0.06, "rev-vdW-DF2_prefactor_over_the_top_at_300_°C_per_s": "9.0e+12", "log10_rate_constant_per_s": {"rev-vdW-DF2": [9.0, 9.8, 10.3], "r²SCAN+rVV10": [8.0, 9.0, 9.6], "optB88-vdW": [8.2, 9.1, 9.8], "RPBE": [5.1, 6.6, 7.6], "range": [3.9, 3.2, 2.7], "range_without_RPBE": [1.0, 0.8, 0.7]}}}, "in_rev-vdW-DF2": {"apart": {"Ti(CH3CH(CH2)CH3)CpCl2*": "Ti to 4 Al and 1 Ti; C to 1 Al (×2); Cl to 1 Al (×2)", "Ti(CH3C(CH2)CH3)CpCl2*": "C to 1 Al; Cl to 1 Al", "H*": "H to 1 Al and 2 Ti"}, "along_the_path": {"before": {"eV_against_the_top_on_the_structures_mesh": -0.1, "parting_C5–H6_Å": 1.22, "bonded": "Ti to 4 Al and 1 Ti; C to 1 Al (×2); Cl to 1 Al (×2)"}, "top": {"eV_against_the_top_on_the_structures_mesh": 0.0, "parting_C5–H6_Å": 1.56, "bonded": "Ti to 4 Al and 1 Ti; H to 1 Al; C to 1 Al (×2); Cl to 1 Al (×2)"}, "after": {"eV_against_the_top_on_the_structures_mesh": -0.32, "parting_C5–H6_Å": 2.79, "bonded": "Ti to 4 Al and 1 Ti; H to 1 Al; C to 1 Al (×2); Cl to 1 Al (×2)"}}, "at_the_top": {"bonds_to_the_slab_Å": {"Ti1–Al(s)": [2.85, 2.98, 2.99, 3.01], "Ti1–Ti(s)": [2.89], "H6–Al(s)": [1.92], "C15–Al(s)": [2.37], "C21–Al(s)": [2.45], "Cl25–Al(s)": [2.31], "Cl26–Al(s)": [2.3]}, "own_bonds_Å": {"Ti1–C2": 2.38, "Ti1–C5": 2.63, "C2–C5": 1.42, "Ti1–H6": 1.85, "C5–C7": 1.52, "C5–C11": 1.51, "Ti1–H16": 2.13, "C15–C17": 1.45, "C17–C19": 1.39, "C19–C21": 1.43, "C15–C23": 1.44, "C21–C23": 1.41, "Ti1–Cl25": 2.49, "Ti1–Cl26": 2.52}, "bader_charge_e": -1.64, "bader_charges_e": {"Ti1": 1.28, "C2": -0.23, "C5": -0.04, "C7": 0.02, "C11": 0.02, "C15": -0.4, "C17": -0.12, "C19": -0.05, "C21": -0.26, "C23": -0.11, "Cl25": -0.79, "Cl26": -0.8}, "work_function_eV": {"clean": 4.27, "with_it": 4.05}, "d_band_centre_of_the_bonded_atoms_when_clean_eV": 1.13, "moment_of_the_cell_μB": 0.17, "largest_move_of_a_slab_atom_Å": 0.21, "wavenumbers_cm-1": "501i 42 62 68 92 95 102 115 120 140 148 153 162 174 179 198 205 206 229 232 246 263 284 384 399 426 565 568 582 719 737 746 755 792 811 824 829 861 883 907 919 949 967 1005 1008 1020 1043 1059 1096 1105 1212 1243 1295 1327 1347 1363 1363 1394 1417 1421 1429 1438 1441 1445 1486 2827 2921 2931 2972 2983 3042 3045 3046 3100 3123 3131 3138 3152", "structure_Å": "Ti1 0.00 0.00 1.67; C2 -0.17 0.64 3.96; H3 0.80 0.46 4.43; H4 -1.01 0.09 4.37; C5 -0.41 1.93 3.41; H6 -0.24 1.83 1.87; C7 0.63 3.01 3.58; H8 0.51 3.82 2.83; H9 0.50 3.46 4.58; H10 1.66 2.63 3.51; C11 -1.83 2.46 3.41; H12 -1.94 3.29 2.70; H13 -2.57 1.69 3.17; H14 -2.04 2.85 4.42; C15 0.62 -2.50 2.50; H16 0.38 -1.57 3.06; C17 -0.25 -3.65 2.63; H18 -1.34 -3.61 2.71; C19 0.53 -4.80 2.65; H20 0.17 -5.82 2.70; C21 1.91 -4.41 2.57; H22 2.76 -5.07 2.70; C23 1.96 -3.00 2.50; H24 2.86 -2.39 2.51; Cl25 2.38 0.35 2.34; Cl26 -2.28 -0.84 2.37; Ti(s) 0.02 -0.17 -1.21; Al(s) -2.33 -1.03 0.07; Al(s) 0.11 2.34 0.05; Al(s) 0.00 -2.60 0.21; Al(s) 2.41 0.71 0.06; Al(s) 2.29 -4.26 0.15"}}, "notes": ["Whatever has over nine atoms other than H is in a wider cell than the rest. Each energy is taken against its own cell's clean slab.", "Past the top further bonds part, to give TiHCpCl2* + CH3C(CH2)CH3*, so the path doesn't end at the equation's products, and any backward rate follows only from detailed balance."], "doubts": ["Some of these results are doubtful; see the notes after them."], "notes_on_the_results": {"doubts": ["The top has a moment, but r²SCAN+rVV10 would make the whole slab a magnet. So that method ran without spin, and its energy includes rev-vdW-DF2's change with spin, of 0.00 eV.", "The top has a moment in RPBE that differs from rev-vdW-DF2's by over 2 μB, so that energy may include the slab's own magnetism."]}, "run_times": ["a search for a fragment's poses with the learned potential PET-MAD (138 atoms): 1,349 s on 16 vCPUs (AMD EPYC).", "a search for a step's saddles with the learned potential PET-MAD, 2 runs (138 atoms): 1,593 to 2,122 s each on 16 vCPUs (AMD EPYC, Intel Xeon).", "rev-vdW-DF2 search for a saddle and its ends in our DFT code, with the learned potential PET-MAD choosing the steps, 4 runs (138 atoms): 1,828 to 7,080 s each on 16 vCPUs (AMD EPYC, Intel Xeon).", "rev-vdW-DF2 relaxation of a slab in our DFT code (112 atoms): 58 s on 16 vCPUs (AMD EPYC).", "rev-vdW-DF2 single point on a slab in our DFT code, with a search for lower electronic states, 4 runs (112 to 138 atoms): 32 to 768 s each on 16 vCPUs (AMD EPYC, Intel Xeon).", "r²SCAN+rVV10 single point on a slab in our DFT code, with a search for lower electronic states, 2 runs (112 to 138 atoms): 96 to 285 s each on 16 vCPUs (AMD EPYC, Intel Xeon).", "optB88-vdW single point on a slab in our DFT code, with a search for lower electronic states, 2 runs (112 to 138 atoms): 53 to 926 s each on 16 vCPUs (AMD EPYC, Intel Xeon).", "RPBE single point on a slab in our DFT code, with a search for lower electronic states, 2 runs (112 to 138 atoms): 35 to 1,015 s each on 16 vCPUs (AMD EPYC).", "searches for saddles and their ends with a learned potential, and not DFT (138 atoms): 26 s on one shared H100.", "rev-vdW-DF2 force constants of an adsorbate by finite differences in our DFT code, 5 runs (138 atoms): 1,556 to 2,971 s each on 16 vCPUs (AMD EPYC, Intel Xeon)."]}